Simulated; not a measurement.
{"formula": "Au2ZrSn", "space_group": "P4/mmm", "property": "optical response and colour of a metal", "method": {"name": "r²SCAN", "program": "dft", "known_error": "In our tests on 21 metals, its reflectance near 633 nm missed the measured one by 4 percentage points in the median, but by 19 to 28 in copper, TiN and AuAl₂, and in an earlier test by 38 in VN."}, "notes": ["The spectrum is that of independent particles, without local fields or spin–orbit coupling. The free electrons' damping isn't calculated, but taken as 0.1 eV. The transitions between bands are smeared by 0.1 eV, and their lifetimes, which would smooth peaks and dips, are left out.", "A reflectance is a flat surface's at normal incidence, and the colour is that of its mirror reflection in daylight. They and ε are means over polarisations. The film is free-standing and has that mean ε, and the sunlight is AM1.5G. The sphere is far smaller than the wavelength, and a value for a range is a mean over photon energy.", "r²SCAN puts the filled d bands of Au too high, so any transitions from them begin too low, in a true metal by some tenths of an eV.", "The lowest plasmon is taken as the first energy at which ε₁ rises through zero with an ε₂ under 2, or under 5 if that zero is sharp. The strongest peak of energy loss can lie far higher. Over 8 eV ε₁ often grazes zero, so the plasmon can be many eV wide, and another zero could have counted. Its energy hasn't been tested against measurement."], "structure": {"cell": {"a": 4.255, "c": 4.349}, "sites": [["Au", "2e", 0, 0.5, 0.5], ["Zr", "1a", 0, 0, 0], ["Sn", "1c", 0.5, 0.5, 0]], "relaxed_in": "r²SCAN", "starting_structure": "a calculated one from the Alexandria database"}, "values": {"unscreened_plasma_energy_of_free_electrons_eV": 5.07, "least_unscreened_plasma_energy_over_polarisations_eV": 4.67, "polarisation_of_plasmon_and_onset": "along c", "lowest_plasmon_eV": 12.76, "interband_onset_eV": null, "reflectance_percent": {"450 nm": 47, "550 nm": 52, "633 nm": 51, "650 nm": 51}, "permittivity_at_633_nm": {"ε1": 3.1, "ε2": 20}, "interband_ε2": {"0.5 eV": 38, "0.75 eV": 34, "1 eV": 26, "1.25 eV": 19, "1.5 eV": 17, "2 eV": 20, "3 eV": 15, "5 eV": 11}, "colour_CIELAB": {"L*": 77, "a*": -2, "b*": 4, "C*": 5}, "sunlight_absorbed_by_an_opaque_piece_percent": 44, "daylight_through_a_10_nm_film_percent": 23, "width_of_hyperbolic_range_eV": 0.0, "absorption_of_a_small_sphere_in_water_um2_per_um3": {"400 to 700 nm": 14, "700 to 1350 nm": 6.2}, "mean_interband_ε2_from_800_to_2500_nm": 26}, "ground_state": {"method": "r²SCAN", "program": "dft", "energy_above_hull_meV_per_atom": 92, "magnetic_order": "none"}, "notes_on_the_results": {"notes": ["The free electrons' plasma energy is 5.07 eV (4.7 across c and 5.8 along c). The plasmon is given for light polarised along c, where the crystal conducts best. That polarisation's ε₁ first rises through zero at 1.78 eV, but with an ε₂ of 13 that is too damped to count as a plasmon. The lowest zero that is sharp, or has little loss, is the plasmon at 12.76 eV.", "Up to 8 eV, the mean ε₂ of the transitions between bands has a local peak of 38 at 0.5 eV. For light polarised along c, the ε₂ of the transitions between bands is already over 1 at 0.3 eV, the lowest energy that is looked at, so no onset is given. A clear window, in which it stays under 1 just above the plasmon, is looked for only where the plasmon lies under 5 eV.", "At 633 nm, depending on the polarisation, it reflects 52% across c and 49% along c, a contrast of 4 points by the unrounded values.", "The absorption of a small sphere of it in water has no strong, clear peak between 0.5 and 5 eV, but rises to 45 μm² per μm³ by 5 eV. The sphere's plasmon needs ε₁ near −3.5 and a small ε₂.", "From 4.41 eV to 5.32 eV, ε₁ is negative for one polarisation and positive for another, and that is the widest of several such stretches. But to count as hyperbolic it has to be larger in size than ε₂ in both, and no such range is 0.05 eV wide. Within that stretch it comes nearest at 4.91 eV, where ε is −2.6 + 12i across c and 2.0 + 9.3i along c."]}, "run_times": {"this_property": ["r²SCAN single point with independent-particle optics (4 atoms, 686 k-points, 63 bands, k·p interpolation between the k-points): 38 s on 4 vCPUs (AMD EPYC)."]}}